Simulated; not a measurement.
{"formula": "CaPtGe", "space_group": "P2_1/c", "property": "orbital make-up of the electronic states", "method": {"name": "r²SCAN, with Löwdin's projections of the states", "program": "our DFT code", "known_error": "In our tests on 61 crystals, our DFT code and VASP agreed within 0.05 eV on a centre and 1 point on a share nine times in ten, but another choice of orbitals often changes a share by 10 to 60% of itself, and typically moves a centre by 0.1 eV, or by 0.3 for an early metal's d and 0.7 for a metal's p."}, "notes": ["Our DFT code projects the states on free atoms' orbitals, made orthogonal by Löwdin's method, and our own script averages over energy, so counts and shares are approximate.", "A shell's centre is the mean energy of the middle 80% of its filled states, over all its element's atoms, and its marks are the means around their 10% and 90% points. Its count includes its share of the bonds, so a formally empty shell has one too.", "Energies are from the Fermi level, and states are counted down to −12 eV, or −17 for Ge 4s and Ge 4p. A shell may have gaps between its marks, so its centre is a mean and needn't be a level. Weight in a distant band can pull a mark far out, and the centre too.", "Densities of states are of both spins, and are converged to about 5%, except beside narrow peaks and in dips. Those at the Fermi level are averaged over about 0.1 eV, so beside a steep edge they take in its tail.", "The rest of the states lies in shells that aren't named, such as most elements' outer s, or in no orbital, as between the atoms. Most metals' empty p shells aren't projected on, so their neighbours' counts and shares take in part of that weight.", "The empty d shell of Ca is projected on for the shares, and not for the counts.", "The d shell of Ca is wide enough to take in part of the neighbours' states, so its weight at the Fermi level can be too high.", "These states are calculated without spin–orbit coupling, which would split Pt 5d."], "structure": {"cell": {"a": 6.054, "b": 5.937, "c": 7.863, "beta": 118.13}, "sites": [["Ca", "4e", 0.2068, 0.132, 0.3871], ["Pt", "4e", 0.3781, 0.6015, 0.3096], ["Ge", "4e", 0.2277, 0.6261, 0.5507]], "relaxed_in": "r²SCAN", "starting_structure": "a calculated one from the Alexandria database"}, "values": {"filled_shells": {"Pt 5d": {"electrons_per_atom": 9.2, "centre_eV": -3.75, "lower_mark_eV": -5.4, "upper_mark_eV": -2.3}, "Ge 4s": {"electrons_per_atom": 1.6, "centre_eV": -9.12, "lower_mark_eV": -10.7, "upper_mark_eV": -3.0}, "Ge 4p": {"electrons_per_atom": 3.3, "centre_eV": -3.44, "lower_mark_eV": -6.0, "upper_mark_eV": -0.8}}, "states_at_the_fermi_level_per_eV_per_atom": 0.2, "mean_states_per_eV_per_atom_in_ranges_from_the_fermi_level": {"−1.5 to 0 eV": 0.34, "−0.3 to 0 eV": 0.18, "0 to 0.3 eV": 0.25, "0 to 1.5 eV": 0.44}, "shares_at_the_fermi_level_percent": {"Ge 4p": 33, "Ca 3d": 23, "Pt 5d": 21, "Ge 4s": 5, "the rest": 19}, "states_at_the_fermi_level_per_eV_per_atom_of_its_element": {"Ca 3d": 0.14, "Pt 5d": 0.13, "Ge 4s": 0.029, "Ge 4p": 0.2}}, "ground_state": {"method": "r²SCAN", "program": "our DFT code", "energy_above_hull_meV_per_atom": 7, "magnetic_order": "none"}, "notes_on_the_results": {"notes": ["Within 1.5 eV of the Fermi level the density of states, per eV and atom and averaged over about 0.1 eV, is highest (0.65) at +1.15 eV. Within 1.5 eV of the Fermi level it is lowest (0.17) at −0.20 eV.", "The remaining notes are on the crystal's structure and ground state.", "The crystal lies 7 meV per atom above another structure of this formula, a measured one (COD 1527356) in space group Pnma."]}, "run_times": {"this_property": ["Our DFT code, r²SCAN single point with density of states, 2 runs (12 atoms, 180 k-points, 1,320-point k-mesh for the density of states): 96 s to 1.7 min each on 16 vCPUs (Intel Xeon).", "Of these, the runs added for the analysis of the shells (methods run: r²SCAN) used 26 vCPU-minutes.", "Of these, the runs added for the analysis of the Fermi level (methods run: r²SCAN) used 27 vCPU-minutes.", "A calculation may also rest on runs that weren't added for it."]}}